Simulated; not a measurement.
{"formula": "Y3AgGa3Ge2", "space_group": "P-62m", "property": "orbital make-up of the electronic states", "method": {"name": "r²SCAN, with Löwdin's projections of the states", "program": "our DFT code", "known_error": "In our tests on 61 crystals, our DFT code and VASP agreed within 0.05 eV on a centre and 1 point on a share nine times in ten, but another choice of orbitals often changes a share by 10 to 60% of itself, and typically moves a centre by 0.1 eV, or by 0.3 for an early metal's d and 0.7 for a metal's p."}, "notes": ["Our DFT code projects the states on free atoms' orbitals, made orthogonal by Löwdin's method, and our own script averages over energy, so counts and shares are approximate.", "A shell's centre is the mean energy of the middle 80% of its filled states, over all its element's atoms, and its marks are the means around their 10% and 90% points. Its count includes its share of the bonds, so a formally empty shell has one too.", "Energies are from the Fermi level, and states are counted down to −12 eV, or −17 for Y 4d, Ga 4s, Ga 4p, Ge 4s and Ge 4p. A shell may have gaps between its marks, so its centre is a mean and needn't be a level. Weight in a distant band can pull a mark far out, and the centre too.", "Densities of states are of both spins, and are converged to about 5%, except beside narrow peaks and in dips. Those at the Fermi level are averaged over about 0.1 eV, so beside a steep edge they take in its tail.", "The rest of the states lies in shells that aren't named, such as most elements' outer s, or in no orbital, as between the atoms. Most metals' empty p shells aren't projected on, so their neighbours' counts and shares take in part of that weight.", "The d shell of Y is wide enough to take in part of the neighbours' states, so its weight in the filled states and at the Fermi level can be too high."], "values": {"filled_shells": {"Y 4d": {"electrons_per_atom": 2.1, "centre_eV": -2.67, "lower_mark_eV": -7.7, "upper_mark_eV": -0.3}, "Ag 4d": {"electrons_per_atom": 9.7, "centre_eV": -5.96, "lower_mark_eV": -6.7, "upper_mark_eV": -4.9}, "Ga 4s": {"electrons_per_atom": 1.2, "centre_eV": -6.57, "lower_mark_eV": -9.9, "upper_mark_eV": -1.6}, "Ga 4p": {"electrons_per_atom": 2.2, "centre_eV": -3.44, "lower_mark_eV": -8.3, "upper_mark_eV": -0.9}, "Ge 4s": {"electrons_per_atom": 1.3, "centre_eV": -8.98, "lower_mark_eV": -10.4, "upper_mark_eV": -4.5}, "Ge 4p": {"electrons_per_atom": 2.9, "centre_eV": -3.06, "lower_mark_eV": -6.3, "upper_mark_eV": -1.3}}, "states_at_the_fermi_level_per_eV_per_atom": 0.38, "mean_states_per_eV_per_atom_in_ranges_from_the_fermi_level": {"−1.5 to 0 eV": 0.34, "−0.3 to 0 eV": 0.46, "0 to 0.3 eV": 0.31, "0 to 1.5 eV": 0.53}, "shares_at_the_fermi_level_percent": {"Y 4d": 51, "Ga 4p": 18, "Ge 4p": 14, "Ga 4s": 7, "Ag 4d": 3, "Ge 4s": 1, "the rest": 5}, "states_at_the_fermi_level_per_eV_per_atom_of_its_element": {"Y 4d": 0.58, "Ag 4d": 0.11, "Ga 4s": 0.082, "Ga 4p": 0.21, "Ge 4s": 0.023, "Ge 4p": 0.24}}, "structure": {"cell": {"a": 7.078, "c": 4.234}, "sites": [["Y", "3f", 0.4108, 0, 0], ["Ag", "1a", 0, 0, 0], ["Ga", "3g", 0.7559, 0, 0.5], ["Ge", "2d", "1/3", "2/3", 0.5]], "relaxed_in": "r²SCAN", "starting_structure": "a calculated one from the Alexandria database"}, "ground_state": {"method": "r²SCAN", "program": "our DFT code", "energy_above_hull_meV_per_atom": 80, "magnetic_order": "none"}, "notes_on_the_results": {"notes": ["Within 1.5 eV of the Fermi level the density of states, per eV and atom and averaged over about 0.1 eV, is highest (0.92) at +1.10 eV. It stays above half of that from +0.83 to +1.43 eV. Within 1.5 eV of the Fermi level it is lowest (0.23) at −0.90 eV."]}, "run_times": {"this_property": ["Our DFT code, r²SCAN single point with density of states (9 atoms, 324 k-points, 1,936-point k-mesh for the density of states): 26 s on 16 vCPUs (AMD EPYC)."]}}